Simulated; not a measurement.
{"formula": "Ba2BiOsO6", "space_group": "R-3", "property": "effective masses", "method": {"name": "r²SCAN without spin–orbit coupling or phonons, as the bare bands' conductivity masses, averaged over each edge's carriers at 300 K", "program": "The DFT code and BoltzTraP2 26.3.1", "known_error": "We have no test on magnets, whose masses depend strongly on the functional."}, "notes": ["A carrier's mass is the harmonic mean over directions.", "The distance to the next band is the least at one k-point, among the states within 0.1 eV of the edge.", "The masses are averaged over magnetic domains.", "Spin–orbit coupling on its heavy atoms can change the masses markedly.", "The moments are held in their order, which a real crystal may have lost at 300 K. Another order, even of nearly the same energy, can halve or double a heavy mass.", "The remaining notes are on the crystal's structure and ground state.", "With spin–orbit coupling a gap in r²SCAN is usually too narrow, so it needn't be nearer the real one than the gap without.", "The magnetic orders were compared without spin–orbit coupling, which is strong on Os, and can change which is lowest.", "r²SCAN can choose the wrong magnetic order, or give one to a crystal that really has none."], "caution": "Some of these results are doubtful; see the notes after them.", "values": {"electron_mass_mₑ": 1.1, "electron_masses_by_direction_mₑ": {"in the ab plane": 1.3, "along c": 0.97}, "electron_density_of_states_mass_mₑ": 1.0, "effective_density_of_conduction_states_at_300_K_per_cm3": 2.6e+19, "distance_to_the_next_conduction_band_of_its_spin_eV": 0.04, "hole_mass_mₑ": 2.1, "hole_masses_by_direction_mₑ": {"in the ab plane": 2.1, "along c": 2.0}, "hole_density_of_states_mass_mₑ": 3.4, "effective_density_of_valence_states_at_300_K_per_cm3": 1.6e+20, "distance_to_the_next_valence_band_of_its_spin_eV": 0.28}, "structure": {"cell": {"a": 6.042, "c": 14.605}, "sites": [["Ba", "6c", 0, 0, 0.2511], ["Bi", "3a", 0, 0, 0], ["Os", "3b", 0, 0, 0.5], ["O", "18f", 0.0287, 0.4715, 0.2443]], "relaxed_in": "r²SCAN", "starting_structure": "a calculated one, made by putting other elements into a structure from the Materials Project or the Crystallography Open Database and relaxing it with the learned potential PET-OMat"}, "ground_state": {"method": "r²SCAN", "program": "dft", "energy_above_hull_meV_per_atom": 0, "magnetic_order": "antiferromagnetic"}, "notes_on_the_results": {"notes": ["The gap of these bands, 1.15 eV, is well under HSE06's, 2.30, so their edges may be other states than the real ones, or have other shapes.", "The magnetic cell is twice as large as the crystal's primitive cell. That folds the bands, so the next band can be the same one, brought from another wavevector.", "The remaining notes are on the crystal's structure and ground state.", "Without a U, the gap in r²SCAN of a compound with moments on an open d shell can be several times too narrow."]}, "run_times": {"this_property": ["r²SCAN single point with band energies, 5 runs (20 atoms, 120 k-points, spin-polarised): from 44 s (bands at 98 k-points) to 2.8 min (bands at 320 k-points) on 16 vCPUs (Intel Xeon), summing to 8.1 min.", "BoltzTraP2, band interpolation and Boltzmann transport (20 atoms, 12 bands, 611 irreducible k-points): 9 s on 4 vCPUs (Intel Xeon).", "Together these used 2.2 vCPU-hours."]}}